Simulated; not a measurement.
{"formula": "Ba6Ge2NF", "space_group": "P2_1/c", "property": "orbital make-up of the electronic states", "method": {"name": "r²SCAN+rVV10, with Löwdin's projections of the states", "program": "our DFT code", "known_error": "In our tests on 61 crystals, our DFT code and VASP agreed within 0.05 eV on a centre and 1 point on a share nine times in ten, but another choice of orbitals often changes a share by 10 to 60% of itself, and typically moves a centre by 0.1 eV, or by 0.3 for an early metal's d and 0.7 for a metal's p."}, "notes": ["Our DFT code projects the states on free atoms' orbitals, made orthogonal by Löwdin's method, and our own script averages over energy, so counts and shares are approximate.", "A shell's centre is the mean energy of the middle 80% of its filled states, over all its element's atoms, and its marks are the means around their 10% and 90% points. Its count includes its share of the bonds, so a formally empty shell has one too.", "What a shell has below the lowest energy that is counted, as in the 2s bands of N, O and F, is left out, so its count can be short.", "Energies are from the valence-band top, and states are counted down to −12 eV, or −17 for Ba 5p and Ge 4s. A shell may have gaps between its marks, so its centre is a mean and needn't be a level. Weight in a distant band can pull a mark far out, and the centre too.", "The shares of the highest filled and the lowest empty state are means over any states that are degenerate with them. Those within 0.3 eV can differ, since a flatter band nearby can outweigh that state.", "The rest of the states lies in shells that aren't named, such as most elements' outer s, or in no orbital, as between the atoms. Most metals' empty p shells aren't projected on, so their neighbours' counts and shares take in part of that weight.", "The empty d shell of Ba is projected on for the shares, and not for the counts.", "The d shell of Ba is wide enough to take in part of the neighbours' states, so its weight in the filled states can be too high.", "These states are calculated without spin–orbit coupling, which would split Ba 5p."], "caution": "The crystal's structure or ground state is in some doubt; see the notes after the results.", "structure": {"cell": {"a": 7.577, "b": 7.711, "c": 13.216, "beta": 125.01}, "sites": [["Ba", "4e", 0.1605, 0.2179, 0.4588], ["Ba", "4e", 0.2384, 0.7038, 0.4569], ["Ba", "4e", 0.3227, 0.0188, 0.242], ["Ge", "4e", 0.2369, 0.0403, 0.7496], ["N", "2a", 0, 0, 0], ["F", "2d", 0.5, 0, 0.5]], "relaxed_in": "r²SCAN+rVV10", "starting_structure": "a calculated one from the Alexandria database"}, "values": {"filled_shells": {"Ba 5p": {"electrons_per_atom": 6.0, "centre_eV": -13.76, "lower_mark_eV": -14.3, "upper_mark_eV": -13.2}, "Ge 4s": {"electrons_per_atom": 1.7, "centre_eV": -6.91, "lower_mark_eV": -7.1, "upper_mark_eV": -6.8}, "Ge 4p": {"electrons_per_atom": 4.2, "centre_eV": -0.73, "lower_mark_eV": -1.4, "upper_mark_eV": -0.3}, "N 2p": {"electrons_per_atom": 4.8, "centre_eV": -1.74, "lower_mark_eV": -1.9, "upper_mark_eV": -1.3}, "F 2p": {"electrons_per_atom": 5.7, "centre_eV": -6.95, "lower_mark_eV": -7.0, "upper_mark_eV": -6.9}}, "shares_within_0.3_eV_of_the_valence_band_top_percent": {"Ge 4p": 65, "Ba 5d": 26, "N 2p": 1, "the rest": 8}, "shares_within_0.3_eV_of_the_conduction_band_bottom_percent": {"Ba 5d": 89, "Ge 4p": 3, "Ge 4s": 1, "the rest": 7}, "shares_of_the_highest_filled_state_percent": {"Ge 4p": 75, "Ba 5d": 17, "N 2p": 1, "the rest": 7}, "shares_of_the_lowest_empty_state_percent": {"Ba 5d": 88, "Ge 4p": 6, "the rest": 6}}, "ground_state": {"method": "r²SCAN+rVV10", "program": "our DFT code", "energy_above_hull_meV_per_atom": 0, "magnetic_order": "none"}, "notes_on_the_results": {"notes": ["The highest energy at which Ba 5p holds most of the states is −13.33 eV, and the next band begins 1.85 eV above that.", "The remaining notes are on the crystal's structure and ground state.", "At its size, the gap in r²SCAN+rVV10 is typically 20 to 40% too narrow, by our tests, and can be under half the real one."]}, "run_times": {"this_property": ["Our DFT code, r²SCAN+rVV10 single point with density of states, 2 runs (20 atoms, 48 k-points, 320-point k-mesh for the density of states): 89 to 92 s each on 16 vCPUs (AMD EPYC).", "Of these, the runs added for the analysis of the shells (methods run: r²SCAN+rVV10) used 24 vCPU-minutes.", "Of these, the runs added for the analysis of the band edges (methods run: r²SCAN+rVV10) used 25 vCPU-minutes.", "A calculation may also rest on runs that weren't added for it."]}}